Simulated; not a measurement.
{"formula": "Tl3NdBi2S6", "space_group": "C2/m", "property": "refractive index and optical absorption", "method": {"name": "r²SCAN+rVV10 by independent particles, moved to HSE06's gap, without excitons, local fields, phonons or spin–orbit coupling", "program": "our DFT code", "known_error": "We have no test with 4f electrons held in the core, and in our tests on 54 other crystals with direct gaps over 1.2 eV, it missed the refractive index measured below the gap by 3% on average."}, "notes": ["If p, d or f levels of Tl and Bi form a band edge, spin–orbit coupling mixes them, which can brighten a weak or forbidden transition, though not one that parity forbids, and can shrink the spread between polarisations. The 4f electrons of Nd are held in the core, so every transition from or to them is missing, and the real crystal can absorb light below these onsets.", "The onsets share the error of HSE06's gap. In our tests on 56 compounds of Tl, Pb or Bi, HSE06 without spin–orbit coupling missed the measured gap by 0.5 eV on average, and was usually too wide.", "Coordinates of k are in the reciprocal axes of the conventional cell.", "The remaining notes are on the crystal's structure and ground state.", "Nd is calculated as trivalent, with its 4f electrons held in the core, so their moment and levels are left out. Its PAW file is pslibrary's, regenerated with an added f projector that was set by agreement with VASP.", "Without spin–orbit coupling, the gap in r²SCAN+rVV10 of a compound of Pb, Bi or Po can be far wider than the real one, as it is in PbTe and Bi₂Te₃.", "With spin–orbit coupling a gap in r²SCAN+rVV10 is usually too narrow, so it needn't be nearer the real one than the gap without.", "The ground state's values with spin–orbit coupling are our DFT code's without it, plus the changes that VASP finds in r²SCAN, since our DFT code can't add it with our PAW files that hold 4f electrons in the core."], "caution": "Some of these results are doubtful; see the notes after them.", "structure": {"cell": {"a": 7.126, "b": 12.345, "c": 7.754, "beta": 107.86}, "sites": [["Tl", "2a", 0, 0, 0], ["Tl", "4g", 0, 0.3342, 0], ["Nd", "2d", 0, 0.5, 0.5], ["Bi", "4h", 0, 0.1665, 0.5], ["S", "4i", 0.2345, 0, 0.7088], ["S", "8j", 0.2379, 0.3326, 0.711]], "relaxed_in": "r²SCAN+rVV10", "starting_structure": "a calculated one from the Alexandria database"}, "values": {"refractive_index_at_long_wavelengths": 3.17, "electronic_permittivity": 10.0, "refractive_index_at_589_nm": 3.85, "refractive_index_at_589_nm_by_polarisation": {"at 48° from a": 3.83, "along b": 3.84, "at 30° from c": 3.87}, "birefringence_at_long_wavelengths": 0.029, "birefringence_at_589_nm": 0.042, "abbe_number": null, "onset_of_direct_absorption_at_1_per_μm_eV": 2.11, "onset_above_band_gap_eV": 0.55, "onset_of_direct_absorption_at_10_per_μm_eV": 2.48, "direct_absorption_at_589_nm_per_μm": 0.87, "efficiency_of_an_ideal_solar_cell_0.5_μm_thick_by_direct_absorption_percent": 15.0}, "ground_state": {"method": "r²SCAN+rVV10", "program": "our DFT code", "energy_above_hull_meV_per_atom": 0, "magnetic_order_without_4f_moments": "none"}, "notes_on_the_results": {"notes": ["Every transition is moved up by 0.29 eV, which makes the least direct gap 1.95 eV, as in HSE06. The band gap in HSE06 is 1.56 eV, and without phonons nothing is absorbed between the two.", "The transition across r²SCAN+rVV10's least direct gap, at a point near k = (0, 0.94, 0), is weak: its Kane energy 2|p|²/m is 0.77 eV, as a mean over polarisations. The first transition at that point whose mean Kane energy is 1 eV or more lies 0.67 eV higher.", "Some polarisation reaches 1 per μm at 2.01 eV, and at 2.21 eV all of them do, a spread of 0.21 eV. The first polarisation lies at 3° from a and the last nearly perpendicular to the ab plane, 84° apart.", "Up to 9 eV, the mean ε₂, smoothed by 0.1 eV, has a peak of 22 at 3.9 eV.", "Light of 589 nm lies above the direct gap, so the index there is the real part of a complex one, which we haven't tested and which can change fast with the wavelength. The mean index rises by 0.5775 from 656 to 486 nm, for an Abbe number of 4.9, which doesn't count, since the crystal absorbs at or near those wavelengths.", "Sunlight (AM1.5G) offers 26.8 mA/cm² above the band gap of 1.56 eV, of which a film 500 nm thick on a mirror, with no reflection at its front, absorbs 13.0 by direct transitions. With only the radiative loss of a perfect absorber with that gap, a film's efficiency would be 15.0%. With so indirect a gap a real film also absorbs with a phonon's help, as silicon does, and could be far more efficient.", "Spin–orbit coupling, which is left out, narrows the least direct gap by an estimated 0.33 eV, and may move the onsets by as much. The absorption at 589 nm could then be much stronger. A solar cell's efficiency could be far from this one.", "The remaining notes are on the crystal's structure and ground state.", "The ground state's band edges weren't searched for again with spin–orbit coupling, so its gap with that may be too wide."]}, "run_times": {"this_property": ["Our DFT code, HSE06 single point with band energies (12 atoms, 48 k-points, bands at 4 k-points): 5.7 min on 16 vCPUs (Intel Xeon).", "Our DFT code, r²SCAN+rVV10 single point with independent-particle optics (12 atoms, 60 k-points, 30-point k-mesh for the optics, 122 bands, k·p interpolation between the k-points): 1.8 min on 4 vCPUs (Intel Xeon).", "Our DFT code, r²SCAN+rVV10 single point with independent-particle optics (12 atoms, 60 k-points, 1 k-point for the optics, 27 empty bands): 49 s on 4 vCPUs (Intel Xeon).", "Together these used 1.7 vCPU-hours."]}}